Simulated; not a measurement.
{"formula": "Ca(NH3BH3)2(BH4)2", "space_group": "Aea2", "property": "spin–orbit splittings at the band edges", "method": {"name": "r²SCAN with spin–orbit coupling", "program": "dft", "known_error": "In our tests on 11 semiconductors with no atom heavier than tellurium, r²SCAN's split-off energies were typically 5% under the measured ones (in Carrier and Wei, arXiv:cond-mat/0403409), while its gaps are usually too narrow, and its spin splittings have had only one test against measurement (Sakano et al., arXiv:1205.3005)."}, "notes": ["The bands, and so the gap, were made self-consistent with spin–orbit coupling, with no atom moved.", "Coordinates of k are in the reciprocal axes of the conventional cell.", "The remaining notes are on the crystal's structure and ground state.", "The gap in r²SCAN+rVV10 is typically 20 to 30% too narrow, by our tests."], "structure": {"cell": {"a": 8.055, "b": 12.966, "c": 8.037}, "sites": [["Ca", "4a", 0, 0, 0.004], ["B", "8b", 0.062, 0.2144, 0.0766], ["B", "8b", 0.2266, 0.492, 0.2319], ["N", "8b", 0.0008, 0.1822, 0.4925], ["H", "8b", 0.0685, 0.1952, 0.3868], ["H", "8b", 0.0599, 0.3334, 0.6244], ["H", "8b", 0.0727, 0.1394, 0.5712], ["H", "8b", 0.0958, 0.364, 0.9582], ["H", "8b", 0.1308, 0.0108, 0.2729], ["H", "8b", 0.1392, 0.1658, 0.9726], ["H", "8b", 0.1535, 0.2357, 0.1912], ["H", "8b", 0.1414, 0.0662, 0.7684], ["H", "8b", 0.1792, 0.4136, 0.3029], ["H", "8b", 0.2147, 0.4789, 0.0819]], "relaxed_in": "r²SCAN+rVV10", "starting_structure": "a calculated one from the Open Quantum Materials Database"}, "values": {"r²SCAN_gap_without_the_coupling_eV": 6.14, "r²SCAN_gap_with_the_coupling_eV": 6.14, "valence_top_at": "zone-boundary point k = (0, 1, 0)", "conduction_bottom_at": "Γ", "valence_spin_splitting_meV": 0, "valence_spin_splitting_coefficient_α_eV_Å": "under 0.05", "conduction_spin_splitting_meV": 0, "conduction_spin_splitting_coefficient_α_eV_Å": "under 0.05"}, "ground_state": {"method": "r²SCAN+rVV10", "program": "dft", "energy_above_hull_meV_per_atom": 21, "magnetic_order": "none"}, "notes_on_the_results": {"notes": ["Without the coupling, the conduction edge at Γ has three levels within 217 meV. With it, the second pair of levels there lies 212 meV higher than the first, and the third 217 meV higher. The closest fit to one threefold level has a split-off energy of 4.8 meV. That doesn't count as a value, since unrelated levels can fit so small an energy by chance.", "Without the coupling, the valence edge isn't a threefold level that lies clear of the other bands, so it gets no split-off energy.", "Spins at the valence edge: the band's two branches lie within 1 meV of each other. Near the zone-boundary point k = (0, 1, 0) they have no splitting that is linear in k, or one with a coefficient under 0.05 eV Å.", "Spins at the conduction edge: the band's two branches lie within 1 meV of each other. Near Γ they have no splitting that is linear in k, or one with a coefficient under 0.05 eV Å. The fit gives about 0.006, which is too small to be resolved here."]}, "run_times": {"this_property": ["r²SCAN single point (54 atoms, 3×3×3 k-mesh): 29 s on 4 vCPUs (Intel Xeon).", "r²SCAN single point (54 atoms, 90 k-points): 18 s on 16 vCPUs (Intel Xeon).", "r²SCAN single point with band energies, 2 runs (54 atoms, 3×3×3 k-mesh): 5 s (bands at 8 k-points) and 8 s (bands at 33 k-points) on 16 vCPUs (AMD EPYC).", "r²SCAN+SOC single point with band energies (54 atoms, 3×3×3 k-mesh, with a search for the band edges over many further k-points): 1.8 min on 16 vCPUs (Intel Xeon).", "Together these used 38 vCPU-minutes."]}}